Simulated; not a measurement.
{"formula": "ScCo2Al", "space_group": "Pmma", "property": "magnetic ground state among collinear orders", "method": {"name": "r²SCAN", "program": "dft", "known_error": "On metals of V to Ni other than oxides and halides in our tests, it told rightly whether a magnet has a net moment or is an antiferromagnet in 82 of 96, made strong magnets' net moments 14% too large on average, and gave moments to 13 of 22 that have no magnetic order. Its competing phases and elements may have used any of our builds. Put on one zero, their energies agreed within 0.13 meV per atom in nine of ten, but about one magnetic run in fifty ended in another state."}, "notes": ["The moments are spins alone, and a site's is that within a sphere whose radius is about 0.4 of its atom's shortest bond.", "A label such as Co1 counts that element's sites, in the structure's order.", "Moments that are too large can reverse the polarisation's sign, as they do in iron.", "r²SCAN puts the magnetic metals Cr, Fe and Co too low in energy beside many of their compounds, so one that has been made can seem unstable, most of all where that element is among its competing phases.", "In our tests r²SCAN made most magnetic metals' net moments too large, a few by over half. A weak moment can be several times too large, and even a large one may not be real."], "caution": "Some of these results are doubtful; see the notes after them.", "values": {"magnetic_order": "ferromagnetic", "kind_of_order_is_decided_in_this_method": false, "net_moment_μB_per_formula_unit": 2.85, "magnetisation_T": 0.56, "site_moments_μB": {"Sc": -0.16, "Co1": 1.84, "Co2": 1.5}, "spin_polarisation_at_fermi_level_percent": -44, "list_of_orders": [{"order": "parallel spins", "energy_meV_per_magnetic_atom": 0}, {"order": "spins opposed in none of the Co1–Co1 pairs at 2.33 Å, none of the Co1–Co2 pairs at 2.41 Å, none of the Co1–Co1 pairs at 3.96 Å, all of the Co2–Co2 pairs at 5.53 Å and all of the Co1–Co1 pairs at 6.48 Å", "energy_meV_per_magnetic_atom": 3.6}, {"order": "spins opposed in none of the Co1–Co1 pairs at 2.33 Å, half of the Co1–Co2 pairs at 2.41 Å, all of the Co1–Co1 pairs at 3.96 Å, none of the Co2–Co2 pairs at 5.53 Å and none of the Co1–Co1 pairs at 6.48 Å", "energy_meV_per_magnetic_atom": 105}, {"order": "spins opposed in all of the Co1–Co1 pairs at 2.33 Å, half of the Co1–Co2 pairs at 2.41 Å, all of the Co1–Co1 pairs at 3.96 Å, none of the Co2–Co2 pairs at 5.53 Å and none of the Co1–Co1 pairs at 6.48 Å (1.0 to 1.6 μB on Co)", "energy_meV_per_magnetic_atom": 195}]}, "structure": {"cell": {"a": 4.662, "b": 3.96, "c": 6.484}, "sites": [["Sc", "2e", 0.25, 0, 0.3059], ["Co", "2b", 0, 0.5, 0], ["Co", "2e", 0.25, 0, 0.8864], ["Al", "2f", 0.25, 0.5, 0.6459]], "relaxed_in": "r²SCAN", "starting_structure": "a guess, made by putting other elements into a known structure and scaling its cell"}, "ground_state": {"method": "r²SCAN", "program": "dft", "energy_above_hull_meV_per_atom": 95}, "notes_on_the_results": {"notes": ["By their coarse meshes of k-points, the list's energies can be several meV off.", "The polarisation is averaged over about 0.1 eV, and is negative since it favours the minority spin.", "Another structure of this formula, one from the Materials Project in space group Fm-3m, lies 90 meV per atom below the crystal.", "The magnetic order is undecided, since the lowest states are too close to rank with confidence. One of them has opposed spins and no net moment, and the values are for another.", "This is the lowest state found from 19 collinear starts. The list's distances and energies, per Co, are from rougher runs with fewer k-points, on the structure relaxed from parallel spins. With the two compared states relaxed and with the full k-points, the best other state lies 3.3 meV per Co higher. The list leaves out further states, from +110 up."]}}